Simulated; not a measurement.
{"formula": "Cr2Pd2C", "space_group": "R-3m", "property": "magnetic ground state among collinear orders", "method": {"name": "r²SCAN", "program": "dft", "known_error": "On metals of V to Ni other than oxides and halides in our tests, it told rightly whether a magnet has a net moment or is an antiferromagnet in 82 of 96, made strong magnets' net moments 14% too large on average, and gave moments to 13 of 22 that have no magnetic order. Its competing phases and elements may have used any of our builds. Put on one zero, their energies agreed within 0.13 meV per atom in nine of ten, but about one magnetic run in fifty ended in another state."}, "notes": ["The moments are spins alone, and a site's is that within a sphere whose radius is about 0.4 of its atom's shortest bond.", "r²SCAN puts the magnetic metals Cr, Fe and Co too low in energy beside many of their compounds, so one that has been made can seem unstable, most of all where that element is among its competing phases.", "Plain r²SCAN's moments in the antiferromagnetic metals that we tested were about right where the measured ones are large, but 1 to 2 μB too high where those are about 2 μB or less. Plain r²SCAN also gives moments, small or large, to many metals that have no magnetic order."], "caution": "Some of these results are doubtful; see the notes after them.", "values": {"magnetic_order": "antiferromagnetic", "kind_of_order_is_decided_in_this_method": true, "net_moment_μB_per_formula_unit": 0.0, "site_moments_μB": {"Cr": [1.89, -1.89, 1.66, -1.66], "Pd": [0.08, -0.08, 0.0], "C": [0.2, -0.2]}, "list_of_orders": [{"order": "the ground state's order (spins opposed in 1/3 of the Cr–Cr pairs at 2.72 Å and all at 6.44 Å)", "energy_meV_per_magnetic_atom": -30}, {"order": "parallel spins", "energy_meV_per_magnetic_atom": 0}, {"order": "spins opposed in all of the Cr–Cr pairs at 2.72 Å and all at 6.44 Å", "energy_meV_per_magnetic_atom": 0.4}, {"order": "spins opposed in none of the Cr–Cr pairs at 2.72 Å and all at 6.44 Å", "energy_meV_per_magnetic_atom": 3.8}]}, "structure": {"cell": {"a": 2.848, "c": 26.15}, "sites": [["Cr", "6c", 0, 0, 0.3759], ["Pd", "6c", 0, 0, 0.1227], ["C", "3a", 0, 0, 0]], "relaxed_in": "r²SCAN", "starting_structure": "a calculated one, made by putting other elements into a structure from the Materials Project or the Crystallography Open Database and relaxing it with the learned potential PET-OMat"}, "ground_state": {"method": "r²SCAN", "program": "dft", "energy_above_hull_meV_per_atom": 100}, "notes_on_the_results": {"notes": ["By their coarse meshes of k-points, the list's energies can be several meV off.", "Spins are opposed in 1/3 of the Cr–Cr pairs at 2.77 Å and in 1/3 at 2.85 Å.", "This is the lowest state found from 17 collinear starts. The list's distances and energies, per Cr, are from rougher runs with fewer k-points, on the structure relaxed from parallel spins. With the two compared states relaxed and with the full k-points, this state lies 55 meV per Cr below parallel spins. The list leaves out further states, from +5.9 up.", "In its magnetic order, a distortion strains the crystal by up to 1.1% and shifts atoms by up to 0.08 Å, which is averaged out in the structure that is given."]}}